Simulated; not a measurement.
{"formula": "TlSbBr4", "space_group": "C2/c", "property": "Mössbauer parameters", "of": {"nucleus": "121Sb"}, "method": {"name": "r²SCAN+rVV10", "program": "dft", "known_error": "In our tests its isomer shifts missed 16 measured ones by 0.5 mm/s on average, and its quadrupole couplings missed 83 measured ones of various elements, three of them Sb's, by 10% in the median."}, "notes": ["The parameters are for atoms at rest. Velocities are for the γ ray of 37.13 keV. The coupling is eQVzz, for the ground level's tabulated quadrupole moment Q of −543 mb (Stone, IAEA, INDC(NDS)-0833, 2021).", "The isomer shift is against InSb, from the density at the nucleus by a straight line that is fitted to the measured shifts of 16 sites. In our tests that line put InSb itself at +0.47 mm/s, and not at zero. How well it ranks similar crystals hasn't been tested.", "Spin–orbit coupling is left out, which can move the gradients at and beside Tl and Sb. In our tests it moved some heavy elements' by next to nothing, and Bi's in Bi₂Se₃ by over half.", "The remaining notes are on the crystal's structure and ground state.", "Without spin–orbit coupling, the gap in r²SCAN+rVV10 of a halide of Tl or Pb is typically about 10% too narrow."], "caution": "The crystal's structure or ground state is in some doubt; see the notes after the results.", "values": {"sites": {"Sb": {"isomer_shift_mm_per_s": -6.61, "quadrupole_coupling_mm_per_s": 6.87, "Vzz_1e21_V_per_m2": -15.7, "asymmetry": 0.24, "Vzz_axis": "along b"}}}, "structure": {"cell": {"a": 9.394, "b": 14.56, "c": 6.664, "beta": 117.62}, "sites": [["Tl", "4e", 0, 0.1131, 0.25], ["Sb", "4e", 0, 0.4352, 0.25], ["Br", "8f", 0.2793, 0.4272, 0.1964], ["Br", "8f", 0.1115, 0.318, 0.5721]], "relaxed_in": "r²SCAN+rVV10", "starting_structure": "a calculated one from the Alexandria database"}, "ground_state": {"method": "r²SCAN+rVV10", "program": "dft", "energy_above_hull_meV_per_atom": 26, "magnetic_order": "none"}, "notes_on_the_results": {"notes": ["By Löwdin's projections, Sb's valence shell holds 1.89 s and 2.25 p electrons, of which the p orbital along the axis of Vzz holds 0.83 electrons, and the two across it 0.71 each on average. These counts move charge from anions to cations, so they compare only between sites with like neighbours, and to about 0.03 electron. In our tests an imbalance of under 0.2 electron followed the gradient poorly. In a few test crystals an s electron was worth about −19 mm/s of shift, and a p electron +1.", "The remaining notes are on the crystal's structure and ground state.", "The crystal's relaxation moved far from the starting structure."]}, "run_times": {"this_property": ["r²SCAN+rVV10 single point with electric field gradients (12 atoms, 96 k-points): 17 s on 16 vCPUs (Intel Xeon).", "r²SCAN+rVV10 single point (12 atoms, 96 k-points): 8 s on 16 vCPUs (AMD EPYC).", "Together these used 6.7 vCPU-minutes."]}}